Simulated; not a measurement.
{"formula": "KNaPrNbO5", "space_group": "P4/nmm", "property": "Bader charges", "method": {"name": "r²SCAN, with Bader's analysis of the density", "program": "our DFT code", "known_error": "In our tests on ten compounds of lanthanides with 4f in the core, our DFT code's charge on the lanthanide was 0.03 to 0.08 e higher than VASP's, and no other element's differed by more."}, "notes": ["Sites are numbered by element in the order of the structure's list, and are given only where an element's atoms differ by 0.05 e or more.", "A Bader charge is not an oxidation state: in a salt it's usually smaller, and in an alloy it also counts how the atoms share the space.", "Our own script averages the atoms' charges, and gives any maximum of the density on a bond between two like atoms of a non-metal or metalloid to those atoms.", "The remaining notes are on the crystal's structure and ground state.", "Pr is calculated as trivalent, with its 4f electrons held in the core, so their moment and levels are left out. Its PAW file is pslibrary's, regenerated with an added f projector that was set by agreement with VASP.", "Pr's filled 4f level can really lie above the anions' bands, and narrow the gap greatly.", "The gap in r²SCAN is usually too narrow, unless a real 4f level lies inside it."], "structure": {"origin_choice": 2, "cell": {"a": 5.766, "c": 8.26}, "sites": [["K", "2a", 0.75, 0.25, 0], ["Na", "2c", 0.25, 0.25, 0.2411], ["Pr", "2b", 0.75, 0.25, 0.5], ["Nb", "2c", 0.25, 0.25, 0.7454], ["O", "2c", 0.25, 0.25, 0.9675], ["O", "8j", 0.0207, 0.0207, 0.6745]], "relaxed_in": "r²SCAN", "starting_structure": "a calculated one from the Materials Project"}, "values": {"mean_charges_e": {"K": 0.86, "Na": 0.87, "Pr": 2.25, "Nb": 2.7, "O": -1.34}, "charges_of_unlike_sites_e": {"O1": -1.26, "O2": -1.35}, "mean_basin_volumes_Å3": {"K": 20.2, "Na": 8.2, "Pr": 16.8, "Nb": 10.3, "O": 16.4}}, "ground_state": {"method": "r²SCAN", "program": "our DFT code", "energy_above_hull_meV_per_atom": 0, "magnetic_order_without_4f_moments": "none"}, "run_times": {"this_property": ["Our DFT code, r²SCAN single point with Bader charges (18 atoms, 150 k-points): 24 s on 4 vCPUs (AMD EPYC)."]}}